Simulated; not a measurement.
{"what": "the O 1s and Si 2p XPS lines at a defect", "defect": "interstitial O", "place": "8.1 Å into the Si from interface 1, squeezed Si(001) under SiO₂", "stack": "SiO₂ on squeezed Si(001)", "model": "The clean cell has 208 atoms and is 10.7 × 10.7 Å in the plane. It repeats 18 Å of Si and 12 Å of amorphous SiO₂, with no vacuum. In the plane the Si is squeezed by 1.5% from r²SCAN's lattice constant (a = 5.444 Å), and the oxide with it. The film is one small, fully bonded network of about 2.2 g/cm³, which stands in for the glass. The channel's atoms with one, two and three bonds to O number 2, 5 and 2 at interface 1, and 2, 5 and 0 at interface 2. The cell has the bonds of a model of SiO₂ on Si(001). That is one of 48 networks that were annealed by switching bonds under a model of springs, with six H atoms on chosen sorts of site. The learned potential PET-MAD relaxed the lowest, and r²SCAN chose among eight for a low energy, a clean gap, a small field in the channel and a usual density. The cell was aged until 47 anneals and pushes with PET-MAD proposed nothing that r²SCAN put 0.01 eV lower. r²SCAN then relaxed its atoms and its period. A real interface has many local structures, and this is only one. The disorder of so small a cell leaves a built-in field of about 0.5 V/nm in the film, in HSE06, which shifts its levels with depth.", "method": "XPS binding energies by ΔSCF in VASP 6.6.1, with plane waves to 420 eV and PAW potentials, in the screened hybrid HSE06, the meta-GGA r²SCAN and the GGA PBEsol, each self-consistent. A binding energy is the total energy with one core electron taken from one atom, less the ground state's, with the atoms held. The valence electrons relax about the hole. The hole is spherical and has no spin, and the other core electrons are frozen, so there are no multiplets, spin–orbit splittings, satellites or widths. The structures were relaxed beforehand in our DFT code's HSE06. The runs have the one k-point (¼, ¼, ¼). The electron leaves the cell, and the hole's periodic images are removed by this study's own solution of Komsa and Pasquarello's model, with the layers' calculated optical permittivities. That leaves a lone hole at its nearest interface, with the thick layer on each side going on for ever, and with any layer of under 8.5 Å between them as it is. No layer has free carriers. The defect has the lowest form that a search found near its site, from starts that were built by rule or proposed by learned potentials. It's named as it was built, and its bonds show what it became. Only a few of the added and near atoms have a hole. Most near ones were picked for a bond to an added atom or for the largest change of their potential in our DFT code, so they aren't typical. Each charge has the spin that a search for lower electronic states found in our DFT code, and keeps it with the hole. Of the charges that stayed at the defect, those given are up to three that HSE06 has lowest as the Fermi level crosses the gap of Si, with the one at its top, and the neutral one of a bare O vacancy. None under −4 was tried, and those over +4 only for some impurities and added protons. The defect's own images are removed by that model too, with static permittivities, and its cell is lined up with the clean stack at the far atoms. The PAW files are H, O and Si_GW. VASP's warning from BRMIX comes once, as a charged cell's run starts from neutral atoms' densities, and is harmless there. Where mixing didn't settle, a run went on by direct minimisation, and any error from FEXCP is that first try's.", "known_errors": "Against measurements, this study's HSE06 values (r²SCAN's at metals) were off on average by 0.32 eV (28.4%) in 55 shifts of atoms at interfaces or defects (with the right sign in 50 of the 51 of 0.3 eV or more), 0.33 eV (12.1%) in 16 shifts between layers (with the right sign in 16 of the 16 of 0.3 eV or more) and 0.42 eV (42% of a typical shift of 1 eV) in 38 lines counted from another element's or from a metal's Fermi level. Our marks are 25% with nine right signs in ten for each of the first two groups, and 0.5 eV for the third. By those, the first misses. Without GeO₂'s values, whose miss led us to change Ge's PAW file, the first group was 0.29 eV (26.6%) off, and the first misses. 49 more measured values have no calculated one. A measured peak's assignment to a bonding is itself often inferred, and some were measured on another shell, as Ga's and Ge's 3d. Of the shifts in the first two groups, O's 12 were 0.50 eV (32.1%) off; Si's 36 were 0.20 eV (10.8%) off. As a test of the frozen core, HSE06's shifts between gas molecules were set against all-electron ΔSCF in PySCF: O 1s was, on average over 15 shifts, 0.02 eV (1%) off; Si 2p was, on average over 5 shifts, 0.26 eV (12%) too large. In r²SCAN, a cell of twice the area moved six shifts in three clean stacks by up to 0.04 eV (4% of a shift of 1 eV), and a 4 × 4 mesh of k-points by up to 0.01. A shift between two layers includes this model's interface dipole. Its error can only be judged from the band offsets, which have the functional's own error too. Over this study's defects the size checks average 0.02, 0.03 and 0.07 eV at charges 0, ±1 and ±2 (about 9, 3 and 6% of the initial-state changes), though far-reaching forms have none. At ±3 and ±4, where few have one, the correction for the defect's images averages 0.4 eV (25%). No higher charge has one, so those are the least sure. ", "conventions": "A shift is positive where the binding energy is higher, and counts from a layer's mean line in the clean stack: O 1s from that of the amorphous SiO₂ and Si 2p from that of the Si. A mean line is that of the layer's regular inner atoms, with their mean initial state and the mean screening of up to three of them. A shift's initial-state part is that of the core's Kohn–Sham level in the ground state, and its final-state part is the rest, which comes from how the hole is screened. Each binding energy is calculated as a difference from the same line in a gas, and put on an absolute scale by the measured O 1s at 539.9 eV in H₂O (as given in Huang, J. Chem. Theory Comput., 20, 7990, 2024) and Si 2p at 107.3 eV in SiH₄ (as given in Ozaki, arXiv:1607.05544, 2016). A shift uses no measured value. The valence edge of Si is its bulk's, at the layer's middle in the clean stack, in each functional's own bands, and a crystal's includes spin–orbit coupling. Its distance from this cell's last filled level is our DFT code's, with r²SCAN's for PBEsol. A measurement from the Fermi level is higher by that level's height over the edge. An IAO charge is an atom's charge in our DFT code's intrinsic atomic orbitals, in HSE06, without the hole. Atoms keep their numbers in the clean stack. A depth counts from the plane that divides two layers, which an interface's own atoms can lie on either side of. Both interfaces are squeezed Si(001) under SiO₂. Added atoms follow the last. A change is an atom's binding energy with the defect, less its own in the clean stack. Places in Å count from the defect's centre, with z across the layers. A size check is what a cell of twice the area, relaxed again, would add to a line's initial-state part, going by the potential at that atom in our DFT code's HSE06. The values don't include it.", "mean_lines_of_the_clean_stack": [{"line": "Si 2p", "layer": "Si", "inner_atoms": 72, "of_which_a_hole_counts_in_the_mean": 1, "shift_eV": "the zero", "Si 2p binding energy from the valence edge of Si, eV": {"HSE06": 99.18, "r²SCAN": 99.31, "PBEsol": 99.63}, "standard_deviation_of_their_initial_state_shifts_in_PBEsol_eV": 0.08, "slope_of_the_layer's_initial_state_shifts_along_z_in_PBEsol_eV_per_nm": -0.03, "part of the line that is screening by the other layers, in the continuum model, eV": 0.02}, {"line": "Si 2p", "layer": "amorphous SiO₂", "inner_atoms": 17, "of_which_a_hole_counts_in_the_mean": 3, "shift_eV": {"HSE06": 4.2, "r²SCAN": 4.31, "PBEsol": 3.92}, "Si 2p binding energy from the valence edge of Si, eV": {"HSE06": 103.37, "r²SCAN": 103.62, "PBEsol": 103.55}, "standard_deviation_of_their_initial_state_shifts_in_PBEsol_eV": 0.21, "slope_of_the_layer's_initial_state_shifts_along_z_in_PBEsol_eV_per_nm": 0.63, "part of the line that is screening by the other layers, in the continuum model, eV": -0.21}, {"line": "O 1s", "layer": "amorphous SiO₂", "inner_atoms": 28, "of_which_a_hole_counts_in_the_mean": 3, "shift_eV": "the zero", "O 1s binding energy from the valence edge of Si, eV": {"HSE06": 532.43, "r²SCAN": 532.74, "PBEsol": 532.91}, "standard_deviation_of_their_initial_state_shifts_in_PBEsol_eV": 0.15, "slope_of_the_layer's_initial_state_shifts_along_z_in_PBEsol_eV_per_nm": 0.63, "part of the line that is screening by the other layers, in the continuum model, eV": -0.21}], "the_same_atoms_in_the_clean_stack": [{"atom": "Si55", "place": "8.9 Å into the Si from interface 2", "bonds_angstrom": {"Si64": 2.339, "Si46": 2.34, "Si47": 2.343, "Si61": 2.346}, "iao_charge": 0.0, "Si 2p shift, eV": {"HSE06": 0.01, "r²SCAN": 0.01, "PBEsol": 0.01}, "parts_of_PBEsol's_shift_eV": {"initial_state": 0.02, "final_state": -0.01}}, {"atom": "Si61", "place": "7.7 Å into the Si from interface 1", "bonds_angstrom": {"Si50": 2.321, "Si68": 2.332, "Si69": 2.339, "Si55": 2.346}, "iao_charge": 0.0, "Si 2p shift, eV": {"HSE06": -0.05, "r²SCAN": -0.05, "PBEsol": -0.05}, "parts_of_PBEsol's_shift_eV": {"initial_state": -0.06, "final_state": 0.01}}], "with_the_defect": [{"charge": "0", "net_spin_moment_mu_B": 0, "Fermi levels at which our DFT code's HSE06 has it lowest of the charges that stayed at the defect, in eV over the valence edge of Si where that layer comes nearest, in a gap of 0.95 eV": [0.0, 0.95], "place": "8.1 Å into the Si from interface 1", "new_bonds_angstrom": {"Si55–O209": 1.62, "Si61–O209": 1.62}, "broken_bonds_angstrom": {"Si55–Si61": 3.16}, "atoms_with_a_hole": [{"atom": "O209", "which": "added", "place": "8.1 Å into the Si from interface 1", "bonds_angstrom": {"Si55": 1.616, "Si61": 1.619}, "bond_angles_degrees": [155], "iao_charge": -0.92, "O 1s shift, eV": {"HSE06": -1.96, "r²SCAN": -1.96, "PBEsol": -1.88}, "parts_of_PBEsol's_shift_eV": {"initial_state": -0.2, "final_state": -1.68}, "size_check_eV": -0.03}, {"atom": "Si55", "which": "bonded to the added O", "place": "8.7 Å into the Si from interface 2", "bonds_angstrom": {"O209": 1.616, "Si64": 2.309, "Si46": 2.318, "Si47": 2.321}, "iao_charge": 0.57, "Si 2p shift, eV": {"HSE06": 0.56, "r²SCAN": 0.58, "PBEsol": 0.5}, "parts_of_PBEsol's_shift_eV": {"initial_state": 0.23, "final_state": 0.27}, "change_eV": {"HSE06": 0.54, "r²SCAN": 0.57, "PBEsol": 0.49}, "parts_of_PBEsol's_change_eV": {"initial_state": 0.21, "final_state": 0.28}, "size_check_eV": -0.01}, {"atom": "Si61", "which": "bonded to the added O", "place": "7.4 Å into the Si from interface 1", "bonds_angstrom": {"O209": 1.619, "Si50": 2.297, "Si68": 2.311, "Si69": 2.314}, "iao_charge": 0.55, "Si 2p shift, eV": {"HSE06": 0.48, "r²SCAN": 0.49, "PBEsol": 0.42}, "parts_of_PBEsol's_shift_eV": {"initial_state": 0.14, "final_state": 0.28}, "change_eV": {"HSE06": 0.52, "r²SCAN": 0.55, "PBEsol": 0.47}, "parts_of_PBEsol's_change_eV": {"initial_state": 0.2, "final_state": 0.27}, "size_check_eV": 0.0}], "near_atoms_angstrom": {"O209": [0.0, 0.0, 0.0], "Si55": [0.7, -0.85, -1.19], "Si61": [-1.11, 0.98, 0.65], "Si64": [1.93, -2.12, 0.3], "Si69": [0.35, 2.24, 1.93], "Si68": [-2.37, -0.52, 1.88], "Si46": [1.9, 0.69, -2.44], "Si50": [-2.26, 2.1, -1.0], "Si47": [-0.86, -2.03, -2.43], "Si78": [1.67, 0.68, 3.06], "Si72": [3.07, -0.65, 1.71], "Si79": [-0.88, -1.87, 3.05], "Si71": [0.49, -3.27, 1.75], "Si54": [3.13, 2.03, -0.95], "Si62": [1.78, 3.39, 0.44], "Si52": [-2.19, -3.29, -0.95], "Si60": [-3.57, -1.93, 0.42]}, "PBEsol's initial-state changes of the near atoms' lines, with no hole, eV": {"Si55 2p": 0.21, "Si61 2p": 0.2, "Si64 2p": -0.18, "Si69 2p": -0.18, "Si68 2p": -0.16, "Si46 2p": -0.15, "Si50 2p": -0.1, "Si47 2p": -0.14, "Si78 2p": 0.05, "Si72 2p": 0.05, "Si79 2p": 0.06, "Si71 2p": 0.05, "Si54 2p": 0.06, "Si62 2p": 0.05, "Si52 2p": 0.05, "Si60 2p": 0.05}}], "agreement_of_the_functionals_on_the_changes": {"margin": 0.1, "all methods": {"on_each_atom's_sign": {"agree": 2, "disagree": 0}, "on_each_pair's_order": {"agree": 0, "disagree": 0, "too_close_to_tell": 1}}, "r²SCAN against HSE06": {"on_each_atom's_sign": {"agree": 2, "disagree": 0}, "on_each_pair's_order": {"agree": 0, "disagree": 0, "too_close_to_tell": 1}, "mean_difference": 0.03, "mean_absolute_difference_as_percent_of_the_mean_size": 5.7, "mean_absolute_difference_in_changes_between_atoms_as_percent_of_their_mean_size": null}, "PBEsol against HSE06": {"on_each_atom's_sign": {"agree": 2, "disagree": 0}, "on_each_pair's_order": {"agree": 0, "disagree": 0, "too_close_to_tell": 1}, "mean_difference": -0.05, "mean_absolute_difference_as_percent_of_the_mean_size": 9.4, "mean_absolute_difference_in_changes_between_atoms_as_percent_of_their_mean_size": null}}, "median minutes for one hole on 32 CPUs, with each functional starting from the last one's orbitals": {"PBEsol": 2.1, "r²SCAN": 3.0, "HSE06": 10.8}, "run_times": ["single points of the ground state in VASP, in PBEsol, then r²SCAN, then HSE06, 2 runs (208 to 209 atoms): 1,296 to 1,332 s each on 32 vCPUs (AMD EPYC).", "single points with a core hole in VASP, in PBEsol, then r²SCAN, then HSE06, 12 runs (208 to 209 atoms): 728 to 1,278 s each on 32 vCPUs (AMD EPYC, Intel Xeon)."]}